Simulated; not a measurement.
{"series": "Binding of C₂H₄NO₂⁻, to give Pt(II) with n × glycinate, at a net charge of +2 − n", "what_changes": "the number of ligands, n", "about": "These values are gathered from the members' own records, and the series may have further members that aren't given here. A pair of members is compared in the methods that have both. The methods disagree on it if two put it in opposite orders, each by more than any stated margin, and it's otherwise too close to tell if one is within that margin. Signs are counted likewise. A percentage is null where the mean size is within the margin. Agreement between methods doesn't show that they're right.", "quantities": [{"quantity": "log₁₀ K of binding, with 12 outer waters", "methods_and_checks": ["Single points in def2-TZVPD and SMD water, with any CCSD(T) in a local approximation (DLPNO) and near its basis limit, on B3LYP-D4's structures and vibrations of the lowest forms that a learned potential proposed, at 25 °C. Any CCSD(T) has ωB97M-V's outer waters. All methods share their arrangements, which scatter by about 6 kJ/mol a solute, so small differences between members may be chance. Against 553 binding constants that were measured, or follow from measured constants, ωB97M-V's values with 12 outer waters were 2.5 powers of ten off on average (50% of their mean size), with a mean error of +1.8. The other methods' average misses were: PBE0-D3(BJ) 3.3, r²SCAN-D4 2.9, CCSD(T) 2.5 (on 131). Between like-charged cases that differ only in the ion or the ligand, the 2741 changes were off by 67% of their measured mean size, and 92% of the 1754 of a power of ten or more had the right sign. Within one oxidation state, the 2708 changes were off by 67% of their measured mean size, and 92% of the 1736 of a power of ten or more had the right sign. The check of ωB97M-V, whose marks were 2 powers of ten, 50% and 85%, was missed."], "members": [{"member": "n = 1", "note": "[Pt(H₂O)₄]²⁺ + C₂H₄NO₂⁻ ⇌ [Pt(C₂H₄NO₂)(H₂O)₂]⁺ + 2 H₂O.", "ωB97M-V": 16.9, "PBE0-D3(BJ)": 17.8, "r²SCAN-D4": 16.7, "CCSD(T)": 20.4}, {"member": "n = 2", "note": "[Pt(C₂H₄NO₂)(H₂O)₂]⁺ + C₂H₄NO₂⁻ ⇌ [Pt(C₂H₄NO₂)₂] + 2 H₂O.", "ωB97M-V": 13.8, "PBE0-D3(BJ)": 15.0, "r²SCAN-D4": 13.2, "CCSD(T)": 15.9}], "agreement": {"margin": 0.5, "all methods": {"on_each_member's_sign": {"agree": 2, "disagree": 0}, "on_each_pair's_order": {"agree": 1, "disagree": 0}}, "PBE0-D3(BJ) against ωB97M-V": {"on_each_member's_sign": {"agree": 2, "disagree": 0}, "on_each_pair's_order": {"agree": 1, "disagree": 0}, "mean_difference": 1.05, "mean_absolute_difference_as_percent_of_the_mean_size": 6.8, "mean_absolute_difference_in_changes_between_members_as_percent_of_their_mean_size": 9.7}, "r²SCAN-D4 against ωB97M-V": {"on_each_member's_sign": {"agree": 2, "disagree": 0}, "on_each_pair's_order": {"agree": 1, "disagree": 0}, "mean_difference": -0.4, "mean_absolute_difference_as_percent_of_the_mean_size": 2.6, "mean_absolute_difference_in_changes_between_members_as_percent_of_their_mean_size": 12.9}, "CCSD(T) against ωB97M-V": {"on_each_member's_sign": {"agree": 2, "disagree": 0}, "on_each_pair's_order": {"agree": 1, "disagree": 0}, "mean_difference": 2.8, "mean_absolute_difference_as_percent_of_the_mean_size": 18.2, "mean_absolute_difference_in_changes_between_members_as_percent_of_their_mean_size": 45.2}}}, {"quantity": "log₁₀ K of binding, with no outer waters", "methods_and_checks": ["Single points in def2-TZVPD and SMD water, with any CCSD(T) in a local approximation (DLPNO) and near its basis limit, on B3LYP-D4's structures and vibrations of the lowest forms that a learned potential proposed, at 25 °C. Each species' form was chosen by ωB97M-V, allowing for outer waters, and so needn't be its lowest without them, or in another method. Against 553 binding constants that were measured, or follow from measured constants, ωB97M-V's values with no outer waters were 9.3 powers of ten off on average (185% of their mean size), with a mean error of +9.3. The other methods' average misses were: PBE0-D3(BJ) 10.0, r²SCAN-D4 10.1, LC-ωPBE-D3(BJ) 10.4, CCSD(T) 9.1 (on 188). Between like-charged cases that differ only in the ion or the ligand, the 2741 changes were off by 121% of their measured mean size, and 93% of the 1754 of a power of ten or more had the right sign. Within one oxidation state, the 2708 changes were off by 120% of their measured mean size, and 93% of the 1736 of a power of ten or more had the right sign. The check of ωB97M-V, whose marks were 2 powers of ten, 50% and 85%, was missed."], "members": [{"member": "n = 1", "note": "[Pt(H₂O)₄]²⁺ + C₂H₄NO₂⁻ ⇌ [Pt(C₂H₄NO₂)(H₂O)₂]⁺ + 2 H₂O.", "ωB97M-V": 30.6, "PBE0-D3(BJ)": 32.6, "r²SCAN-D4": 32.7, "LC-ωPBE-D3(BJ)": 32.1, "CCSD(T)": 34.0}, {"member": "n = 2", "note": "[Pt(C₂H₄NO₂)(H₂O)₂]⁺ + C₂H₄NO₂⁻ ⇌ [Pt(C₂H₄NO₂)₂] + 2 H₂O.", "ωB97M-V": 23.9, "PBE0-D3(BJ)": 25.6, "r²SCAN-D4": 25.3, "LC-ωPBE-D3(BJ)": 25.7, "CCSD(T)": 26.1}], "agreement": {"margin": 0.5, "all methods": {"on_each_member's_sign": {"agree": 2, "disagree": 0}, "on_each_pair's_order": {"agree": 1, "disagree": 0}}, "PBE0-D3(BJ) against ωB97M-V": {"on_each_member's_sign": {"agree": 2, "disagree": 0}, "on_each_pair's_order": {"agree": 1, "disagree": 0}, "mean_difference": 1.85, "mean_absolute_difference_as_percent_of_the_mean_size": 6.8, "mean_absolute_difference_in_changes_between_members_as_percent_of_their_mean_size": 4.5}, "r²SCAN-D4 against ωB97M-V": {"on_each_member's_sign": {"agree": 2, "disagree": 0}, "on_each_pair's_order": {"agree": 1, "disagree": 0}, "mean_difference": 1.75, "mean_absolute_difference_as_percent_of_the_mean_size": 6.4, "mean_absolute_difference_in_changes_between_members_as_percent_of_their_mean_size": 10.4}, "LC-ωPBE-D3(BJ) against ωB97M-V": {"on_each_member's_sign": {"agree": 2, "disagree": 0}, "on_each_pair's_order": {"agree": 1, "disagree": 0}, "mean_difference": 1.65, "mean_absolute_difference_as_percent_of_the_mean_size": 6.1, "mean_absolute_difference_in_changes_between_members_as_percent_of_their_mean_size": 4.5}, "CCSD(T) against ωB97M-V": {"on_each_member's_sign": {"agree": 2, "disagree": 0}, "on_each_pair's_order": {"agree": 1, "disagree": 0}, "mean_difference": 2.8, "mean_absolute_difference_as_percent_of_the_mean_size": 10.3, "mean_absolute_difference_in_changes_between_members_as_percent_of_their_mean_size": 17.9}}}, {"quantity": "the product's shortest bond from the centre to that ligand, in Å", "methods_and_checks": ["B3LYP-D4 in C-PCM water, with no outer waters. Each species' form was chosen by ωB97M-V, allowing for outer waters, and so needn't be its lowest without them, or in another method."], "members": [{"member": "n = 1", "note": "In [Pt(C₂H₄NO₂)(H₂O)₂]⁺.", "B3LYP-D4": 1.994}, {"member": "n = 2", "note": "In [Pt(C₂H₄NO₂)₂].", "B3LYP-D4": 2.041}]}]}